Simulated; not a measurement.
{"formula": "YTi(PO4)2", "space_group": "C2", "property": "electric field gradients and quadrupole couplings", "method": {"name": "r²SCAN+U (U = 1.4 eV on Ti)", "program": "dft", "known_error": "In our tests on 74 crystals, none a known magnet or with a U, 83 quadrupole couplings lay typically 10% from the measured ones, but small ones can be far off, and in four salts with nearly degenerate d orbitals Fe's Mössbauer splittings were mostly 1.6 to 3 times too large."}, "notes": ["The gradients are for atoms at rest. Vzz is the tensor's principal value of largest size. A coupling is the size of eQVzz/h, for the isotope's tabulated quadrupole moment Q (Stone, IAEA, INDC(NDS)-0833, 2021). A site's number counts its element's sites in the structure's order.", "The gradients are those of the magnetic state, whose order, uneven filling of the orbitals or slight distortion can give a site a gradient or an asymmetry that the structure's symmetry forbids. Where it makes a site's atoms differ, the largest is given. An NQR line leaves out the hyperfine field of that order, which would split it.", "The remaining notes are on the crystal's structure and ground state.", "r²SCAN+U can choose the wrong magnetic order, or give one to a crystal that really has none.", "A U can give moments to a compound with one d electron that really has none, as it does the metal SrVO₃, and VO₂, whose ions really pair."], "caution": "Some of these results are doubtful; see the notes after them.", "values": {"sites": {"Y": {"Vzz_1e21_V_per_m2": -8.6, "asymmetry": 0.49}, "Ti": {"Vzz_1e21_V_per_m2": -4.02, "asymmetry": 0.66, "Vzz_axis": "at 45° to its shortest bond (to O)", "isotope": "49Ti", "quadrupole_coupling_size_MHz": 24.0, "highest_NQR_line_MHz": 4.91}, "P": {"Vzz_1e21_V_per_m2": 1.12, "asymmetry": 0.86}, "O1": {"Vzz_1e21_V_per_m2": 8.53, "asymmetry": 0.35, "isotope": "17O", "quadrupole_coupling_size_MHz": 5.28, "highest_NQR_line_MHz": 1.55}, "O2": {"Vzz_1e21_V_per_m2": 8.62, "asymmetry": 0.46, "isotope": "17O", "quadrupole_coupling_size_MHz": 5.34, "highest_NQR_line_MHz": 1.54}, "O3": {"Vzz_1e21_V_per_m2": 7.97, "asymmetry": 0.58, "isotope": "17O", "quadrupole_coupling_size_MHz": 4.94, "highest_NQR_line_MHz": 1.4}, "O4": {"Vzz_1e21_V_per_m2": 8.93, "asymmetry": 0.3, "isotope": "17O", "quadrupole_coupling_size_MHz": 5.53, "highest_NQR_line_MHz": 1.63}}}, "structure": {"cell": {"a": 7.818, "b": 5.245, "c": 7.04, "beta": 92.36}, "sites": [["Y", "2a", 0, 0, 0], ["Ti", "2b", 0, 0.9534, 0.5], ["P", "4c", 0.1362, 0.4493, 0.2628], ["O", "4c", 0.0068, 0.2262, 0.2809], ["O", "4c", 0.0451, 0.7112, 0.2566], ["O", "4c", 0.2206, 0.3978, 0.0741], ["O", "4c", 0.2424, 0.9406, 0.5633]], "relaxed_in": "r²SCAN+U (U = 1.4 eV on Ti)", "starting_structure": "a calculated one from the Alexandria database"}, "ground_state": {"method": "r²SCAN+U", "program": "dft", "energy_above_hull_meV_per_atom": 44, "magnetic_order": "ferromagnetic", "kind_of_order_is_decided_in_this_method": false}, "notes_on_the_results": {"notes": ["Where the asymmetry is near 1, Vzz's sign and axis say little.", "The remaining notes are on the crystal's structure and ground state.", "The crystal's relaxation moved far from the starting structure.", "The magnetic order is undecided, since the lowest states are too close to rank with confidence.", "The gap depends on the order: in r²SCAN+U and on the same k-points, another state, with opposed spins and no net moment, has a gap that is 0.15 eV wider.", "The electrons with a U may settle in several states, and this is the lowest that a search found in this cell."]}, "run_times": {"this_property": ["r²SCAN+U single point with electric field gradients (12 atoms, 288 k-points, spin-polarised): 24 s on 16 vCPUs (AMD EPYC)."]}}